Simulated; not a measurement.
{"subject": "Diffusion of Y along the Σ5 (310)[001] symmetric tilt boundary of Mo (bcc)", "series": ["Solutes and the host's own atoms diffusing along the Σ5 (310)[001] symmetric tilt boundary of Mo (bcc), in which the moving element changes", "Diffusion of Y along grain boundaries of Mo (bcc), in which the boundary changes", "Diffusion of Y along the Σ5 (310)[001] symmetric tilt boundary of metals, in which the host changes"], "method": "Plane-wave PAW r²SCAN, at a cutoff of 450 eV, with no spin–orbit coupling, zero-point energy, tunnelling or entropy. The periodic cell has 130 sites and one defect, 9.3 Å from its images. Its size is fixed, as are the atoms at its second boundary, 13.2 Å away. The perfect crystal's cell has 128 sites, and meshes that are about as dense. A learned potential proposed the defect's forms and the hops between them, some of several atoms at once, within about 4.5 Å of the boundary. An optimiser of ours then relaxed on r²SCAN's forces the forms that might be lowest, and the forms and saddles of the lowest routes, aiming at 0.03 eV/Å, on 5 k-points and with a Gaussian smearing of 0.25 eV. Those runs had no spin. It passed by those of the host's hops that the potential, corrected by the case's DFT results, put about 0.3 eV or more under their route's top. Hops in which atoms pass from site to site in a ring round the cell were left out. Each relaxed hop was traced from end to end, in steps that move no atom by more than about 1 Å, so a short one may have no points but its ends and its top. No frequencies were calculated. Each energy is a single point on 26 k-points, with a search for lower electronic states, extrapolated from a smearing of 0.15 eV. There the program solves a few k-points and interpolates to the rest, and the search's trials take a coarser mesh. The other methods are such single points on r²SCAN's deciding structures, on 26 k-points, scaled to their own volume of Mo: PBEsol (300 eV, lengths × 0.9932) and RPBE (300 eV, lengths × 1.008). Lengths, charges and moments are r²SCAN's. A route is a chain of hops that carries Y on without end, at least partly along the named direction, and its migration barrier is its highest point over that defect's lowest form. A guest and its vacancy or extra atom travel together, within about half the cell's width, so routes on which they part are left out. Each activation energy counts from the lowest state in its own cell, so where the boundary binds the mover it can have a higher one than the crystal and still carry more. An activation energy adds the cost of forming that defect from the lowest state of Y in the same cell, with the host's atoms taken from or given to the perfect crystal.", "known_errors": "In random cases without a gap, a second search, twice as hard and on another potential, changed the easiest direction's value by 0.03 eV on average (2% of the mean value), and by over 0.1 eV in 4 of 32, and the other direction's by 0.02 eV on average (1% of the mean value), and by over 0.1 eV in 3 of 32. In tests, mostly of metals' grain boundaries, a new search in a cell of about twice the area changed the easiest direction's value by 0.15 eV on average (8% of the mean value), and by over 0.1 eV in 7 of 12, and the other direction's by 0.13 eV on average (6% of the mean value), and by over 0.1 eV in 3 of 11. One ordered boundary or interface at 0 K isn't a real one, which is more disordered and has many routes.", "lab_check": "This sort missed its lab check, of activation energies in metals. Differences between guests in one metal were off by 0.41 eV, or 148% of their measured size. Differences between metals' self-diffusion were off by 0.50 eV, or 54% of their measured size. Most guests' measurements are of the triple product, which includes segregation, and were compared with the route's top over the guest in the perfect crystal. The median of three of our higher-energy boundaries stood for a polycrystal. Each was taken in its easiest direction, though a real polycrystal needs the harder ones too.", "clean_boundary": {"method": "r²SCAN", "crystal": "bcc", "sigma": 5, "disorientation_deg": 36.87, "energy_J_m2": 1.835, "excess_volume_A": 0.24, "work_of_separation_J_m2": 4.91, "roomiest_hole_radius_A": 2.19, "roomiest_hole_radius_in_the_bulk_A": 1.76, "repeat_in_coincidence_cells": 1, "found_by": "A search of 1,734 trials on interatomic potentials, ranked by the learned PET-MAD, varied the grains' slide, the boundary's number of atoms and its repeat, at the crystal's composition. r²SCAN relaxed the lowest candidates, and this is the lowest of those that ended soundly, or the simplest that ties with it."}, "doubts": ["Some of these results are doubtful; see the notes after them."], "in_the_perfect_crystal": [{"defect": "Y on a site", "searched": {"PET-MAD": {"starts": 5, "forms": 1}, "r²SCAN": {"forms": 1}}, "forms": [{"form": "A", "Y": {"neighbours_A": {"Mo": [2.81, 2.81, 2.81, 2.81, 2.81, 2.81, 2.81, 2.81, 3.18, 3.19, 3.19, 3.19, 3.19, 3.19]}, "next_atom_beyond_those_A": 4.47, "Voronoi_volume_A3": 16.9, "from_the_nearest_Mo_site_A": 0.0, "Bader_charge_e": 1.23}, "over_the_lowest_form_eV": {"r²SCAN": 0.0}}], "lowest_form_over_the_lowest_state_of_Y_here_eV": {"r²SCAN": 0.0, "PBEsol": 0.0, "RPBE": 0.0}}, {"defect": "Y in place of Mo, with one Mo vacancy", "searched": {"PET-MAD": {"starts": 25, "forms": 6, "paths": 13}, "r²SCAN": {"forms": 2, "paths": 2}}, "forms": [{"form": "A", "Y": {"neighbours_A": {"Mo": [2.77, 2.77, 2.77, 2.96, 2.96, 2.96, 3.02, 3.02, 3.02, 3.17, 3.4, 3.4, 3.4]}, "next_atom_beyond_those_A": 4.04, "Voronoi_volume_A3": 19.9, "from_the_nearest_Mo_site_A": 0.46, "Bader_charge_e": 1.33}, "emptiest_Mo_site_before_it_was_emptied": {"neighbours_A": {"Mo": [2.73, 2.73, 2.73, 2.73, 2.73, 2.73, 2.73, 2.73, 3.15, 3.15, 3.15, 3.15, 3.15, 3.15]}, "next_atom_beyond_those_A": 4.46, "Voronoi_volume_A3": 15.6}, "nearest_atom_to_that_site_now_A": 2.27, "Y_to_that_A": 2.27, "over_the_lowest_form_eV": {"r²SCAN": 0.0}}, {"form": "B", "Y": {"neighbours_A": {"Mo": [2.81, 2.81, 2.81, 2.81, 2.81, 2.82, 2.83, 2.83, 3.17, 3.17, 3.18, 3.18, 3.2, 3.2]}, "next_atom_beyond_those_A": 4.45, "Voronoi_volume_A3": 16.9, "from_the_nearest_Mo_site_A": 0.02, "Bader_charge_e": 1.24}, "emptiest_Mo_site_before_it_was_emptied": {"neighbours_A": {"Mo": [2.73, 2.73, 2.73, 2.73, 2.73, 2.73, 2.73, 2.73, 3.15, 3.15, 3.15, 3.15, 3.15, 3.15]}, "next_atom_beyond_those_A": 4.46, "Voronoi_volume_A3": 15.6}, "nearest_atom_to_that_site_now_A": 2.66, "Y_to_that_A": 4.43, "over_the_lowest_form_eV": {"r²SCAN": 0.68}}], "lowest_form_over_the_lowest_state_of_Y_here_eV": {"r²SCAN": 2.39, "PBEsol": 2.39, "RPBE": 2.14}, "main_hops": [{"hop": 1, "between_forms": ["A", "A"], "atoms_that_move_A": [["Y", 1.81]], "Y_at_the_top": {"neighbours_A": {"Mo": [2.79, 2.79, 2.79, 2.79, 2.79, 2.79]}, "next_atom_beyond_those_A": 3.4, "Voronoi_volume_A3": 21.0, "Bader_charge_e": 1.33}, "top_over_its_two_ends_eV": {"r²SCAN": [0.29, 0.29]}, "top_over_the_lowest_form_eV": {"r²SCAN": 0.29}}, {"hop": 2, "between_forms": ["A", "B"], "atoms_that_move_A": [["Mo", 2.63]], "Mo_at_the_top": {"neighbours_A": {"Mo": [2.6, 2.7, 2.7, 2.72, 2.72, 2.81, 3.12, 3.13], "Y": [3.09]}, "next_atom_beyond_those_A": 3.62, "Voronoi_volume_A3": 19.3, "Bader_charge_e": 0.01}, "top_over_its_two_ends_eV": {"r²SCAN": [1.74, 1.06]}, "top_over_the_lowest_form_eV": {"r²SCAN": 1.74}}], "lowest_route_in_any_direction": {"hops_in_a_repeat": 7, "repeat_A": 2.74, "highest_hop": 2, "migration_barrier_eV": {"r²SCAN": 1.74, "PBEsol": 1.61, "RPBE": 1.56}}}, {"defect": "Y as an interstitial, or on a site beside an interstitial Mo atom", "not_calculated": "The learned potential put this defect's forms, and any routes that it found, over 1 eV above another's."}], "at_the_boundary": [{"defect": "Y on a site", "searched": {"PET-MAD": {"starts": 21, "forms": 5}, "r²SCAN": {"forms": 1}}, "forms": [{"form": "A", "Y": {"height_A": 0.0, "neighbours_A": {"Mo": [2.74, 2.74, 2.87, 2.87, 3.04, 3.04, 3.15, 3.15, 3.19, 3.2, 3.23, 3.23, 3.37, 3.37]}, "next_atom_beyond_those_A": 4.04, "Voronoi_volume_A3": 19.3, "from_the_nearest_Mo_site_A": 0.13, "Bader_charge_e": 1.32}, "over_the_lowest_form_eV": {"r²SCAN": 0.0}}], "lowest_form_over_the_lowest_state_of_Y_here_eV": {"r²SCAN": 0.0, "PBEsol": 0.0, "RPBE": 0.04}}, {"defect": "Y in place of Mo, with one Mo vacancy", "searched": {"PET-MAD": {"starts": 167, "forms": 140, "paths": 486}, "r²SCAN": {"forms": 20, "paths": 15, "further_tops_looked_at": 7}}, "forms": [{"form": "A", "Y": {"height_A": 0.01, "neighbours_A": {"Mo": [2.96, 2.96, 3.03, 3.17, 3.18, 3.2, 3.2, 3.31, 3.32, 3.52, 3.53, 3.62, 3.64, 3.67, 3.68, 3.69, 3.71]}, "next_atom_beyond_those_A": 4.13, "Voronoi_volume_A3": 23.6, "from_the_nearest_Mo_site_A": 1.26, "Bader_charge_e": 1.57}, "emptiest_Mo_site_before_it_was_emptied": {"height_A": 1.19, "neighbours_A": {"Mo": [2.53, 2.63, 2.63, 2.64, 2.73, 2.77, 3.09, 3.09, 3.12, 3.15, 3.15, 3.2, 3.32]}, "next_atom_beyond_those_A": 3.95, "Voronoi_volume_A3": 16.4}, "nearest_atom_to_that_site_now_A": 1.28, "Y_to_that_A": 1.28, "over_the_lowest_form_eV": {"r²SCAN": 0.0}}, {"form": "B", "Y": {"height_A": 0.2, "neighbours_A": {"Mo": [2.7, 2.84, 2.94, 3.02, 3.1, 3.11, 3.13, 3.14, 3.19, 3.38, 3.46, 3.48, 3.49]}, "next_atom_beyond_those_A": 3.86, "Voronoi_volume_A3": 21.9, "from_the_nearest_Mo_site_A": 0.46, "Bader_charge_e": 1.39}, "emptiest_Mo_site_before_it_was_emptied": {"height_A": 1.19, "neighbours_A": {"Mo": [2.53, 2.63, 2.63, 2.64, 2.73, 2.77, 3.09, 3.09, 3.12, 3.15, 3.15, 3.2, 3.32]}, "next_atom_beyond_those_A": 3.95, "Voronoi_volume_A3": 16.4}, "nearest_atom_to_that_site_now_A": 2.19, "Y_to_that_A": 2.19, "over_the_lowest_form_eV": {"r²SCAN": 1.27}}, {"form": "C", "Y": {"height_A": 0.02, "neighbours_A": {"Mo": [2.7, 2.73, 2.87, 2.88, 3.03, 3.05, 3.12, 3.19, 3.22, 3.23, 3.23, 3.25, 3.36, 3.39]}, "next_atom_beyond_those_A": 3.95, "Voronoi_volume_A3": 19.3, "from_the_nearest_Mo_site_A": 0.17, "Bader_charge_e": 1.31}, "emptiest_Mo_site_before_it_was_emptied": {"height_A": 0.0, "neighbours_A": {"Mo": [2.63, 2.63, 2.63, 2.63, 2.99, 2.99, 3.09, 3.09, 3.15, 3.15, 3.2, 3.2, 3.29, 3.29]}, "next_atom_beyond_those_A": 4.19, "Voronoi_volume_A3": 17.3}, "nearest_atom_to_that_site_now_A": 2.39, "Y_to_that_A": 5.07, "over_the_lowest_form_eV": {"r²SCAN": 2.33}}, {"form": "D", "Y": {"height_A": 0.02, "neighbours_A": {"Mo": [2.7, 2.78, 2.81, 2.88, 3.02, 3.13, 3.14, 3.16, 3.18, 3.3, 3.34, 3.34, 3.37]}, "next_atom_beyond_those_A": 3.95, "Voronoi_volume_A3": 20.4, "from_the_nearest_Mo_site_A": 0.19, "Bader_charge_e": 1.3}, "emptiest_Mo_site_before_it_was_emptied": {"height_A": 0.0, "neighbours_A": {"Mo": [2.63, 2.63, 2.63, 2.63, 2.99, 2.99, 3.09, 3.09, 3.15, 3.15, 3.2, 3.2, 3.29, 3.29]}, "next_atom_beyond_those_A": 4.19, "Voronoi_volume_A3": 17.3}, "nearest_atom_to_that_site_now_A": 2.42, "Y_to_that_A": 2.99, "over_the_lowest_form_eV": {"r²SCAN": 2.36}}, {"form": "E", "Y": {"height_A": 1.04, "neighbours_A": {"Mo": [2.61, 2.7, 2.78, 2.9, 2.99, 3.05, 3.16, 3.16, 3.24, 3.28, 3.31]}, "next_atom_beyond_those_A": 3.43, "Voronoi_volume_A3": 19.7, "from_the_nearest_Mo_site_A": 0.3, "Bader_charge_e": 1.22}, "emptiest_Mo_site_before_it_was_emptied": {"height_A": 1.19, "neighbours_A": {"Mo": [2.53, 2.63, 2.63, 2.64, 2.73, 2.77, 3.09, 3.09, 3.12, 3.15, 3.15, 3.2, 3.32]}, "next_atom_beyond_those_A": 3.95, "Voronoi_volume_A3": 16.4}, "nearest_atom_to_that_site_now_A": 2.44, "Y_to_that_A": 2.92, "over_the_lowest_form_eV": {"r²SCAN": 2.51}}, {"form": "F", "Y": {"height_A": 0.0, "neighbours_A": {"Mo": [2.71, 2.74, 2.87, 2.95, 3.02, 3.06, 3.16, 3.17, 3.19, 3.19, 3.22, 3.22, 3.36, 3.37]}, "next_atom_beyond_those_A": 4.04, "Voronoi_volume_A3": 19.3, "from_the_nearest_Mo_site_A": 0.13, "Bader_charge_e": 1.32}, "emptiest_Mo_site_before_it_was_emptied": {"height_A": 2.11, "neighbours_A": {"Mo": [2.63, 2.64, 2.7, 2.72, 2.73, 2.74, 2.77, 2.99, 3.12, 3.15, 3.15, 3.15, 3.17]}, "next_atom_beyond_those_A": 3.95, "Voronoi_volume_A3": 16.0}, "nearest_atom_to_that_site_now_A": 2.49, "Y_to_that_A": 5.45, "over_the_lowest_form_eV": {"r²SCAN": 2.59}}, {"form": "G", "Y": {"height_A": 0.99, "neighbours_A": {"Mo": [2.62, 2.76, 2.81, 2.92, 2.97, 3.02, 3.08, 3.09, 3.25, 3.27, 3.32, 3.36]}, "next_atom_beyond_those_A": 3.43, "Voronoi_volume_A3": 19.1, "from_the_nearest_Mo_site_A": 0.33, "Bader_charge_e": 1.29}, "emptiest_Mo_site_before_it_was_emptied": {"height_A": 0.0, "neighbours_A": {"Mo": [2.63, 2.63, 2.63, 2.63, 2.99, 2.99, 3.09, 3.09, 3.15, 3.15, 3.2, 3.2, 3.29, 3.29]}, "next_atom_beyond_those_A": 4.19, "Voronoi_volume_A3": 17.3}, "nearest_atom_to_that_site_now_A": 2.43, "Y_to_that_A": 4.76, "over_the_lowest_form_eV": {"r²SCAN": 2.89}}], "lowest_form_over_the_lowest_state_of_Y_here_eV": {"r²SCAN": 0.07, "PBEsol": 0.09, "RPBE": 0.0}, "main_hops": [{"hop": 1, "between_forms": ["D", "D"], "atoms_that_move_A": [["Y", 2.83]], "Y_at_the_top": {"height_A": 0.0, "neighbours_A": {"Mo": [2.57, 2.58, 2.82, 2.82]}, "next_atom_beyond_those_A": 3.17, "Voronoi_volume_A3": 22.1, "Bader_charge_e": 1.29}, "top_over_its_two_ends_eV": {"r²SCAN": [0.48, 0.48]}, "top_over_the_lowest_form_eV": {"r²SCAN": 2.84}}, {"hop": 2, "between_forms": ["C", "B"], "atoms_that_move_A": [["Mo", 2.51], ["Mo", 2.39]], "Mo_at_the_top": {"height_A": 1.08, "neighbours_A": {"Mo": [2.55, 2.7, 2.72, 2.73, 2.99, 3.06, 3.15, 3.26]}, "next_atom_beyond_those_A": 3.35, "Voronoi_volume_A3": 20.5, "Bader_charge_e": 0.15}, "top_over_its_two_ends_eV": {"r²SCAN": [0.8, 1.86]}, "top_over_the_lowest_form_eV": {"r²SCAN": 3.13}}, {"hop": 3, "between_forms": ["one that isn't listed", "D"], "atoms_that_move_A": [["Mo", 2.27]], "Mo_at_the_top": {"height_A": 0.61, "neighbours_A": {"Mo": [2.45, 2.63, 2.67, 2.73, 2.9, 2.93]}, "next_atom_beyond_those_A": 3.25, "Voronoi_volume_A3": 20.6, "Bader_charge_e": 0.12}, "top_over_the_lowest_form_eV": {"r²SCAN": 3.21}}, {"hop": 4, "between_forms": ["C", "F"], "atoms_that_move_A": [["Mo", 2.41]], "Mo_at_the_top": {"height_A": 1.15, "neighbours_A": {"Mo": [2.63, 2.65, 2.67, 2.85, 2.9, 3.0, 3.1]}, "next_atom_beyond_those_A": 3.41, "Voronoi_volume_A3": 20.5, "Bader_charge_e": 0.16}, "top_over_its_two_ends_eV": {"r²SCAN": [0.9, 0.63]}, "top_over_the_lowest_form_eV": {"r²SCAN": 3.23}}, {"hop": 5, "between_forms": ["G", "B"], "atoms_that_move_A": [["Mo", 3.5], ["Y", 2.17]], "Y_at_the_top": {"height_A": 0.85, "neighbours_A": {"Mo": [2.6, 2.84, 2.91, 2.96, 3.02, 3.08, 3.12, 3.25, 3.25, 3.26, 3.34, 3.4]}, "next_atom_beyond_those_A": 3.43, "Voronoi_volume_A3": 20.4, "Bader_charge_e": 1.34}, "top_over_its_two_ends_eV": {"r²SCAN": [0.55, 2.17]}, "top_over_the_lowest_form_eV": {"r²SCAN": 3.44}}, {"hop": 6, "between_forms": ["E", "G"], "atoms_that_move_A": [["Mo", 2.57]], "Mo_at_the_top": {"height_A": 0.59, "neighbours_A": {"Mo": [2.49, 2.58, 2.64, 2.68]}, "next_atom_beyond_those_A": 2.96, "Voronoi_volume_A3": 20.9, "Bader_charge_e": 0.08}, "top_over_its_two_ends_eV": {"r²SCAN": [1.21, 0.83]}, "top_over_the_lowest_form_eV": {"r²SCAN": 3.72}}], "lowest_route_along_[001]": {"hops_in_a_repeat": 10, "repeat_A": {"[001]": 3.15, "[1-30]": 0.0}, "highest_hop": 4, "migration_barrier_eV": {"r²SCAN": 3.23, "PBEsol": 3.23, "RPBE": 3.09}}, "lowest_route_along_[1-30]": {"hops_in_a_repeat": 14, "repeat_A": {"[001]": 1.58, "[1-30]": 4.98}, "highest_hop": 6, "migration_barrier_eV": {"r²SCAN": 3.72, "PBEsol": 3.74, "RPBE": 3.59}}}, {"defect": "Y as an interstitial, or on a site beside an interstitial Mo atom", "searched": {"PET-MAD": {"starts": 152, "forms": 39, "paths": 331}, "r²SCAN": {"forms": 10, "paths": 9, "further_tops_looked_at": 3}}, "forms": [{"form": "A", "Y": {"height_A": 0.95, "neighbours_A": {"Mo": [2.69, 2.82, 2.9, 2.97, 3.06, 3.09, 3.12, 3.15, 3.18, 3.2, 3.33, 3.36]}, "next_atom_beyond_those_A": 3.45, "Voronoi_volume_A3": 20.0, "from_the_nearest_Mo_site_A": 0.32, "Bader_charge_e": 1.36}, "Mo_atom_farthest_off_a_site": {"height_A": 0.08, "neighbours_A": {"Mo": [2.44, 2.47, 2.48, 2.51, 2.67, 2.73]}, "next_atom_beyond_those_A": 3.09, "Voronoi_volume_A3": 15.7, "from_the_nearest_Mo_site_A": 1.65}, "Y_to_that_A": 3.09, "host_atoms_well_off_their_sites": 2, "over_the_lowest_form_eV": {"r²SCAN": 0.0}}, {"form": "B", "Y": {"height_A": 0.0, "neighbours_A": {"Mo": [2.63, 2.63, 2.64, 2.64, 2.81, 2.81]}, "next_atom_beyond_those_A": 3.16, "Voronoi_volume_A3": 17.8, "from_the_nearest_Mo_site_A": 1.58, "Bader_charge_e": 1.15}, "host_atoms_well_off_their_sites": 2, "over_the_lowest_form_eV": {"r²SCAN": 1.0}}, {"form": "C", "Y": {"height_A": 0.03, "neighbours_A": {"Mo": [2.62, 2.83, 2.89, 2.9, 2.97, 2.99, 3.02, 3.09, 3.15, 3.26]}, "next_atom_beyond_those_A": 3.41, "Voronoi_volume_A3": 19.6, "from_the_nearest_Mo_site_A": 0.69, "Bader_charge_e": 1.33}, "Mo_atom_farthest_off_a_site": {"height_A": 0.16, "neighbours_A": {"Mo": [2.35, 2.48, 2.48, 2.56, 2.71, 2.75, 3.0]}, "next_atom_beyond_those_A": 3.09, "Voronoi_volume_A3": 15.4, "from_the_nearest_Mo_site_A": 1.38}, "Y_to_that_A": 5.11, "host_atoms_well_off_their_sites": 2, "over_the_lowest_form_eV": {"r²SCAN": 1.04}}], "lowest_form_over_the_lowest_state_of_Y_here_eV": {"r²SCAN": 1.84, "PBEsol": 1.8, "RPBE": 1.76}, "main_hops": [{"hop": 1, "between_forms": ["one that isn't listed", "one that isn't listed"], "atoms_that_move_A": [["Mo", 2.09], ["Mo", 2.0], ["Mo", 1.57], ["Mo", 1.26]], "Mo_at_the_top": {"height_A": 0.46, "neighbours_A": {"Mo": [2.4, 2.41]}, "next_atom_beyond_those_A": 2.67, "Voronoi_volume_A3": 15.5, "Bader_charge_e": -0.13}, "top_over_the_lowest_form_eV": {"r²SCAN": 1.02}}, {"hop": 2, "between_forms": ["C", "one that isn't listed"], "atoms_that_move_A": [["Mo", 1.31], ["Mo", 1.21], ["Mo", 0.98], ["Mo", 0.89], ["Mo", 0.8]], "Mo_at_the_top": {"height_A": 0.22, "neighbours_A": {"Mo": [2.48, 2.52, 2.59, 2.68, 2.69, 2.71, 2.84, 2.85, 2.86]}, "next_atom_beyond_those_A": 3.15, "Voronoi_volume_A3": 15.3, "Bader_charge_e": -0.08}, "top": "Its higher end, as no barrier was found between the two.", "top_over_the_lowest_form_eV": {"r²SCAN": 1.04}}, {"hop": 3, "between_forms": ["C", "B"], "atoms_that_move_A": [["Mo", 1.25], ["Mo", 0.97], ["Y", 0.89]], "Y_at_the_top": {"height_A": 0.04, "neighbours_A": {"Mo": [2.63, 2.72, 2.8, 2.83, 2.86, 2.89, 3.12, 3.15, 3.16, 3.3]}, "next_atom_beyond_those_A": 3.4, "Voronoi_volume_A3": 18.9, "Bader_charge_e": 1.25}, "top_over_its_two_ends_eV": {"r²SCAN": [0.05, 0.08]}, "top_over_the_lowest_form_eV": {"r²SCAN": 1.09}}, {"hop": 4, "between_forms": ["one that isn't listed", "one that isn't listed"], "atoms_that_move_A": [["Mo", 3.19], ["Y", 2.6], ["Mo", 2.51], ["Mo", 2.37], ["Mo", 1.73], ["Mo", 1.08], ["Mo", 0.93]], "Y_at_the_top": {"height_A": 0.41, "neighbours_A": {"Mo": [2.7, 2.73, 2.73, 2.85, 2.91, 3.01, 3.01, 3.06]}, "next_atom_beyond_those_A": 3.38, "Voronoi_volume_A3": 20.0, "Bader_charge_e": 1.23}, "top_over_the_lowest_form_eV": {"r²SCAN": 3.27}}, {"hop": 5, "between_forms": ["A", "B"], "atoms_that_move_A": [["Mo", 3.17], ["Y", 3.03], ["Mo", 1.33], ["Mo", 1.12], ["Mo", 1.1], ["Mo", 1.03]], "Y_at_the_top": {"height_A": 0.4, "neighbours_A": {"Mo": [2.4, 2.63, 2.71, 2.72, 2.78, 2.89, 2.97, 3.05, 3.2]}, "next_atom_beyond_those_A": 3.58, "Voronoi_volume_A3": 17.6, "Bader_charge_e": 0.99}, "top_over_its_two_ends_eV": {"r²SCAN": [3.36, 2.35]}, "top_over_the_lowest_form_eV": {"r²SCAN": 3.36}}], "lowest_route_along_[001]": {"hops_in_a_repeat": 8, "repeat_A": {"[001]": 3.15, "[1-30]": 0.0}, "highest_hop": 3, "migration_barrier_eV": {"r²SCAN": 1.09, "PBEsol": 1.07, "RPBE": 1.09}}, "lowest_route_along_[1-30]": {"hops_in_a_repeat": 6, "repeat_A": {"[001]": 1.57, "[1-30]": 4.98}, "highest_hop": 5, "migration_barrier_eV": {"r²SCAN": 3.36, "PBEsol": 3.18, "RPBE": 3.17}}}], "result": {"in the perfect crystal": {"carried_in_r²SCAN_by": "Y in place of Mo, with one Mo vacancy", "activation_energy_eV": {"r²SCAN": 4.13, "PBEsol": 3.99, "RPBE": 3.7}}, "along [001]": {"carried_in_r²SCAN_by": "Y as an interstitial, or on a site beside an interstitial Mo atom", "activation_energy_eV": {"r²SCAN": 2.93, "PBEsol": 2.87, "RPBE": 2.85}}, "along [1-30]": {"carried_in_r²SCAN_by": "Y in place of Mo, with one Mo vacancy", "activation_energy_eV": {"r²SCAN": 3.79, "PBEsol": 3.82, "RPBE": 3.59}}, "segregation_energy_eV_negative_if_bound": {"r²SCAN": -1.09, "PBEsol": -1.02, "RPBE": -1.06}, "easiest_top_over_the_lowest_state_in_the_perfect_crystal_eV": {"r²SCAN": 1.83, "PBEsol": 1.85, "RPBE": 1.79}, "easiest_direction_less_the_perfect_crystal_eV": {"r²SCAN": -1.2, "PBEsol": -1.12, "RPBE": -0.85}, "agreement": "The methods agree on the sign. In r²SCAN, PBEsol and RPBE the activation energy is lower along the boundary. They span 0.35 eV, or 29% of the largest.", "with_the_segregation_energy_counted": {"about": "That difference plus the segregation energy is the change in the activation energy of the flux of Y, while it's dilute and in equilibrium with the perfect crystal. A strongly bound one soon fills its sites, and then gains less.", "easiest_direction_less_the_perfect_crystal_eV": {"r²SCAN": -2.29, "PBEsol": -2.14, "RPBE": -1.91}, "agreement": "The methods agree on the sign. In r²SCAN, PBEsol and RPBE that flux has a lower activation energy along the boundary. They span 0.38 eV, or 17% of the largest."}, "log10_rates": {"about": "The common logarithm of (kT/h) exp(−E/kT), per second, with that activation energy as E. The prefactor is assumed, and entropies and correlation are left out, so it may be off by a few powers of ten.", "at_100_C": {"easiest direction": {"r²SCAN": -26.7, "PBEsol": -25.9, "RPBE": -25.6, "spread": 1.1}, "perfect crystal": {"r²SCAN": -42.9, "PBEsol": -41.0, "RPBE": -37.1, "spread": 5.8}}, "at_400_C": {"easiest direction": {"r²SCAN": -8.8, "PBEsol": -8.3, "RPBE": -8.2, "spread": 0.6}, "perfect crystal": {"r²SCAN": -17.8, "PBEsol": -16.7, "RPBE": -14.6, "spread": 3.2}}}}, "structures": {"of": "Y as an interstitial, or on a site beside an interstitial Mo atom, at the boundary, relaxed in r²SCAN", "cell_A": [[7.8769, 4.9818, 0.0], [-7.8769, 4.9818, 0.0], [0.0, 0.0, 26.3914]], "boundary_at_z_A": 13.2, "symbols": "Mo Mo Mo Mo Mo Mo Mo Mo Mo Mo Mo Mo Mo Mo Mo Mo Mo Mo Mo Mo Mo Mo Mo Mo Mo Mo Mo Mo Mo Mo Mo Mo Mo Mo Mo Mo Mo Mo Mo Mo Mo Mo Mo Mo Mo Mo Mo Mo Mo Mo Mo Mo Mo Mo Mo Mo Mo Mo Mo Mo Mo Mo Mo Mo Mo Mo Mo Mo Mo Mo Mo Mo Mo Mo Mo Mo Mo Mo Mo Mo Mo Mo Mo Mo Mo Mo Mo Mo Mo Mo Mo Mo Mo Mo Mo Mo Mo Mo Mo Mo Mo Mo Mo Mo Mo Mo Mo Mo Mo Mo Mo Mo Mo Mo Mo Mo Mo Mo Mo Mo Mo Mo Mo Mo Mo Mo Mo Mo Mo Mo Y", "lowest_form_A": [[-3.15, 9.43, 0.0], [-3.57, 6.48, 1.19], [-2.73, 6.48, 25.2], [0.0, 9.43, 0.0], [-0.42, 6.48, 1.19], [0.42, 6.48, 25.2], [1.58, 4.44, 0.0], [1.15, 1.5, 1.19], [2.0, 1.5, 25.2], [3.15, 9.43, 0.0], [2.73, 6.48, 1.19], [3.57, 6.48, 25.2], [6.3, 9.43, 0.0], [5.88, 6.48, 1.19], [6.72, 6.48, 25.2], [-1.91, 8.47, 2.08], [-1.95, 5.46, 3.07], [-3.53, 7.47, 4.08], [-1.96, 9.45, 5.05], [-1.98, 6.46, 6.03], [-3.57, 8.44, 7.05], [-3.59, 5.45, 8.03], [-2.03, 7.45, 9.0], [-0.53, 9.44, 9.96], [-3.61, 6.39, 10.99], [-2.25, 8.37, 12.04], [-4.04, 5.66, 13.42], [-1.2, 8.61, 14.48], [-2.65, 6.54, 15.46], [-2.73, 9.52, 16.39], [-1.12, 7.51, 17.39], [-2.7, 5.52, 18.4], [-2.73, 8.51, 19.37], [-1.18, 6.49, 20.35], [-1.19, 9.48, 21.34], [-2.77, 7.49, 22.32], [-4.36, 5.48, 23.32], [-1.24, 8.48, 24.31], [1.24, 8.47, 2.08], [1.2, 5.46, 3.08], [-0.38, 7.47, 4.08], [1.19, 9.44, 5.04], [1.17, 6.46, 6.04], [-0.42, 8.45, 7.03], [-0.42, 5.47, 8.0], [1.13, 7.46, 9.03], [2.72, 9.45, 9.98], [-0.47, 6.37, 10.93], [-1.35, 5.69, 13.25], [1.6, 5.49, 13.19], [2.26, 8.54, 14.58], [0.46, 6.56, 15.36], [0.46, 9.5, 16.38], [2.01, 7.5, 17.42], [0.43, 5.53, 18.36], [0.42, 8.5, 19.35], [1.97, 6.49, 20.36], [1.97, 9.48, 21.36], [0.38, 7.49, 22.32], [-1.21, 5.48, 23.31], [1.91, 8.48, 24.31], [2.81, 3.49, 2.08], [2.78, 0.48, 3.08], [1.2, 2.48, 4.08], [2.76, 4.47, 5.05], [2.75, 1.48, 6.03], [1.16, 3.48, 7.02], [1.15, 0.46, 7.98], [2.71, 2.49, 8.98], [4.24, 4.46, 10.02], [1.03, 1.46, 10.8], [2.66, 3.4, 11.99], [1.45, 1.32, 13.28], [3.54, 3.5, 14.46], [2.1, 1.52, 15.65], [2.0, 4.54, 16.4], [3.62, 2.53, 17.44], [2.01, 0.51, 18.42], [1.99, 3.52, 19.37], [3.55, 1.51, 20.37], [3.54, 4.5, 21.35], [1.95, 2.51, 22.32], [0.37, 0.5, 23.32], [3.48, 3.5, 24.31], [4.39, 8.47, 2.09], [4.36, 5.46, 3.07], [2.77, 7.47, 4.08], [4.34, 9.45, 5.06], [4.32, 6.46, 6.03], [2.72, 8.46, 7.03], [2.73, 5.47, 8.01], [4.27, 7.45, 8.98], [5.89, 9.47, 9.99], [2.74, 6.42, 10.97], [4.39, 8.46, 11.95], [4.43, 5.63, 13.16], [5.37, 8.38, 14.38], [3.57, 6.49, 15.43], [3.66, 9.48, 16.41], [5.17, 7.5, 17.41], [3.57, 5.51, 18.38], [3.57, 8.49, 19.36], [5.13, 6.5, 20.36], [5.12, 9.48, 21.35], [3.53, 7.49, 22.32], [1.94, 5.48, 23.31], [5.06, 8.48, 24.31], [7.54, 8.47, 2.08], [7.51, 5.46, 3.08], [5.92, 7.47, 4.07], [7.49, 9.45, 5.04], [7.48, 6.46, 6.03], [5.88, 8.46, 7.02], [5.88, 5.45, 8.0], [7.44, 7.48, 8.96], [9.03, 9.45, 10.0], [5.79, 6.49, 10.82], [7.45, 8.49, 11.96], [6.94, 5.89, 12.96], [8.33, 8.49, 14.44], [6.78, 6.47, 15.46], [6.75, 9.52, 16.37], [8.31, 7.53, 17.44], [6.73, 5.5, 18.39], [6.72, 8.49, 19.36], [8.28, 6.5, 20.37], [8.26, 9.48, 21.34], [6.68, 7.49, 22.32], [5.1, 5.48, 23.31], [8.21, 8.48, 24.31], [0.95, -1.55, 12.24]], "top_of_the_easiest_route_A": [[-3.15, 9.43, 0.0], [-3.57, 6.48, 1.19], [-2.73, 6.48, 25.2], [0.0, 9.43, 0.0], [-0.42, 6.48, 1.19], [0.42, 6.48, 25.2], [1.58, 4.44, 0.0], [1.15, 1.5, 1.19], [2.0, 1.5, 25.2], [3.15, 9.43, 0.0], [2.73, 6.48, 1.19], [3.57, 6.48, 25.2], [6.3, 9.43, 0.0], [5.88, 6.48, 1.19], [6.72, 6.48, 25.2], [-1.93, 8.48, 2.09], [-1.98, 5.47, 3.08], [-3.58, 7.48, 4.08], [-2.02, 9.47, 5.05], [-2.05, 6.49, 6.04], [-3.66, 8.48, 7.04], [-3.69, 5.49, 8.04], [-2.14, 7.49, 9.0], [-0.64, 9.47, 10.0], [-3.76, 6.46, 10.99], [-2.34, 8.31, 12.01], [-3.81, 5.84, 13.53], [-0.77, 8.14, 14.35], [-2.5, 6.5, 15.57], [-2.54, 9.46, 16.37], [-1.0, 7.47, 17.41], [-2.62, 5.46, 18.4], [-2.64, 8.47, 19.36], [-1.1, 6.46, 20.36], [-1.13, 9.45, 21.35], [-2.72, 7.47, 22.31], [-4.32, 5.46, 23.31], [-1.22, 8.47, 24.31], [1.22, 8.48, 2.09], [1.18, 5.47, 3.08], [-0.43, 7.48, 4.08], [1.13, 9.47, 5.05], [1.1, 6.48, 6.04], [-0.52, 8.48, 7.04], [-0.53, 5.5, 8.02], [1.01, 7.5, 8.99], [2.52, 9.5, 10.01], [-0.55, 6.48, 10.98], [-1.3, 5.52, 13.29], [1.41, 5.63, 13.14], [2.33, 8.39, 14.31], [0.58, 6.39, 15.47], [0.62, 9.42, 16.31], [2.15, 7.47, 17.38], [0.54, 5.46, 18.38], [0.52, 8.46, 19.34], [2.05, 6.47, 20.35], [2.03, 9.46, 21.33], [0.43, 7.47, 22.3], [-1.17, 5.46, 23.31], [1.93, 8.47, 24.3], [2.79, 3.5, 2.09], [2.75, 0.49, 3.08], [1.15, 2.5, 4.08], [2.7, 4.49, 5.05], [2.68, 1.51, 6.04], [1.06, 3.51, 7.04], [1.03, 0.51, 7.99], [2.59, 2.52, 8.99], [4.13, 4.48, 10.03], [0.89, 1.52, 10.84], [2.53, 3.43, 12.02], [1.74, 0.7, 13.03], [3.83, 3.63, 14.37], [2.2, 1.5, 15.47], [2.15, 4.46, 16.37], [3.7, 2.5, 17.39], [2.11, 0.48, 18.37], [2.09, 3.48, 19.36], [3.62, 1.48, 20.35], [3.6, 4.47, 21.33], [2.0, 2.49, 22.31], [0.4, 0.48, 23.31], [3.51, 3.49, 24.3], [4.37, 8.48, 2.09], [4.32, 5.47, 3.08], [2.72, 7.48, 4.08], [4.28, 9.48, 5.06], [4.25, 6.48, 6.05], [2.63, 8.49, 7.03], [2.62, 5.5, 8.02], [4.17, 7.5, 9.01], [5.74, 9.52, 10.04], [2.53, 6.56, 10.9], [4.06, 8.63, 12.0], [3.95, 5.8, 12.88], [5.36, 8.38, 14.37], [3.77, 6.42, 15.37], [3.75, 9.44, 16.35], [5.28, 7.46, 17.4], [3.69, 5.47, 18.35], [3.66, 8.46, 19.35], [5.2, 6.47, 20.35], [5.17, 9.45, 21.35], [3.58, 7.47, 22.31], [1.98, 5.46, 23.31], [5.08, 8.47, 24.31], [7.52, 8.48, 2.09], [7.48, 5.47, 3.08], [5.87, 7.49, 4.08], [7.43, 9.47, 5.05], [7.4, 6.48, 6.03], [5.79, 8.5, 7.04], [5.76, 5.49, 8.0], [7.31, 7.5, 8.97], [8.91, 9.5, 10.01], [5.64, 6.56, 10.85], [7.36, 8.48, 11.95], [0.84, -1.5, 11.96], [8.5, 8.41, 14.39], [6.95, 6.51, 15.64], [6.87, 9.45, 16.39], [8.43, 7.46, 17.42], [6.84, 5.44, 18.41], [6.81, 8.46, 19.36], [8.36, 6.46, 20.36], [8.33, 9.46, 21.34], [6.73, 7.47, 22.31], [5.13, 5.46, 23.31], [8.24, 8.47, 24.3], [6.79, 5.67, 13.15]]}, "notes_on_the_results": {"doubts": ["For Y as an interstitial, or on a site beside an interstitial Mo atom, at the boundary: at its highest point along [001] the two sides have sheared by 0.5 Å, which one defect couldn't do to a wide boundary, so that barrier may depend on the cell's width.", "For Y as an interstitial, or on a site beside an interstitial Mo atom, at the boundary: its highest hop along [1-30] moves 6 atoms at once, by 10.8 Å in all, in a cell only 9.3 Å wide, so its barrier may depend on that width."]}, "run_times": ["search for forms and paths on the learned potential PET-MAD, 26 runs (127 to 131 atoms): 2 to 2,747 s each on 8 vCPUs (AMD EPYC, Intel Xeon).", "search for forms and paths on the learned potential PET-MAD, 2 runs (129 to 131 atoms): 2,160 to 3,127 s each on 16 vCPUs (AMD EPYC).", "force constants on the learned potential PET-MAD, from which DFT's optimiser starts, 20 runs (129 to 131 atoms): 36 to 197 s each on 8 vCPUs (AMD EPYC).", "r²SCAN relaxations of forms, paths and saddles in the DFT code, 25 runs (129 to 131 atoms): 12 to 125 s each on one H100.", "r²SCAN single point, with a search for lower electronic states, in the DFT code, 26 runs (127 to 131 atoms): 33 to 68 s each on one H100.", "PBEsol stresses of the perfect crystal, for its lattice, in the DFT code (1 atoms): 5 s on 16 vCPUs (AMD EPYC).", "PBEsol single point, with a search for lower electronic states, in the DFT code, 12 runs (127 to 131 atoms): 20 to 38 s each on one H100.", "RPBE stresses of the perfect crystal, for its lattice, in the DFT code (1 atoms): 4 s on 16 vCPUs (AMD EPYC).", "RPBE single point, with a search for lower electronic states, in the DFT code, 12 runs (127 to 131 atoms): 16 to 29 s each on one H100.", "r²SCAN single point, with a search for lower electronic states, in the DFT code, 2 runs (128 to 130 atoms): 265 to 606 s each on 16 vCPUs (AMD EPYC).", "PBEsol single point, with a search for lower electronic states, in the DFT code, 2 runs (128 to 130 atoms): 143 to 260 s each on 16 vCPUs (AMD EPYC).", "RPBE single point, with a search for lower electronic states, in the DFT code, 2 runs (128 to 130 atoms): 108 to 254 s each on 16 vCPUs (AMD EPYC).", "r²SCAN relaxations of forms, paths and saddles in the DFT code, 5 runs (127 to 128 atoms): 498 to 2,194 s each on 8 vCPUs (AMD EPYC 9755)."]}